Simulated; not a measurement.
{"material": "amorphous SiO₂/largely crystalline HfO₂ with an oxide layer of 50% Mo and 50% P", "family": "dipole layers between amorphous silica and largely crystalline hafnia", "design": {"dopant": "Mo", "codopant": "P", "share": 50}, "added_cations_1e14_per_cm2": {"Mo": 3.63, "P": 3.63}, "method": "Learned potentials made this structure. NEP89 quenched the two films, and PET-MAD relaxed them, and then, with every mass set to 25 u, melted the middle of the stack at 5000 K, held it at 3200 K for 4.5 ps, cooled it to 1400 K in 9 ps and then to 100 K, and relaxed it. r²SCAN at 500 eV (PAW, Γ point, dipole correction) then relaxed it for up to 12 steps, towards 0.12 eV/Å. Atoms tagged 0 stayed where the potentials put them, and those tagged 2 moved as one body. The undoped stacks' and crystalline oxides' values were calculated beforehand in the DFT code, with the same PAW files. A threshold shift is the vacuum step of a blank, which is the same stack with a layer of HfO₂, less this stack's. In trials with P alone, no chain of bonds joined the silica to the hafnia in 3 of 16 cells. The shift of such a cell is that of two separate faces with the oxide between them, and not of a bonded gate stack.", "check_against_measurements": "This method missed its check: for six elements, differences between mean shifts were 0.32 V off, where 0.25 was allowed and predicting no change gives 0.44. That supports a large change's direction, and not its size. The other quantities are unchecked. No measured shift was compared for Mo. No measured shift was compared for P.", "limits": "There is no silicon channel, gate metal or fixed charge, and the layer was put at the interface by hand. The potentials have no explicit long-range electrostatics. PET-MAD's energies favour large dipoles more than r²SCAN's do, so it probably exaggerates differences between layers. The slab's free faces can set its gap. The melt's height is fixed by an assumed volume for each oxide, which the added thickness mostly repeats.", "note": "This is one small glass. Its step scatters from glass to glass by 0.6 to 1.2 V, depending on the layer, so only the mean of many is a prediction. A state's shares are as the DFT code divides it among the atoms, and another division would give other shares.", "zero_of_the_shifts": "The blank only adds HfO₂ to HfO₂, which should shift nothing, yet its vacuum step lies 0.26 ± 0.05 V from that of the stack with no layer, for an unknown cause. So the zero of these shifts is unsure by about that much, and those from the blank were mostly more negative than the measured ones.", "threshold_shift_of_all_cells_V": {"mean": -0.335, "standard_error": 0.084, "cells": 124, "mean_from_the_stack_with_no_layer": -0.061}, "r2SCAN": {"vacuum_step_hafnia_less_silica_eV": -0.899, "slab_gap_eV": 1.837, "highest_filled_state_shares": {"Si": 0.0, "O": 0.95, "Hf": 0.05, "Mo": 0.0, "P": 0.0}, "lowest_empty_state_shares": {"Si": 0.01, "O": 0.37, "Hf": 0.0, "Mo": 0.6, "P": 0.01}, "threshold_shift_V": -1.183, "largest_force_left_eV_per_angstrom": 0.089, "dopants": {"Mo": {"effective_coordination_number": 3.84, "oxygen_bond_angstrom": 1.772, "share_of_its_oxygens_on_Si": 0.12, "share_of_its_oxygens_on_Hf": 0.44}, "P": {"effective_coordination_number": 3.96, "oxygen_bond_angstrom": 1.536, "share_of_its_oxygens_on_Si": 0.06, "share_of_its_oxygens_on_Hf": 0.81}}, "Si_O_Si_bridges": 46, "oxygens_on_one_Si": 4, "O_O_bonds": 0}, "structure_from_the_learned_potentials": {"cell_angstrom": [10.5, 10.5, 31.0], "elements": "Si Si Si O O Si O Si O O O O O Si O Si O Si O O O Si O O Si O O O O O Si Si Si O Si Si O Si O O O O Si O Si O O O O O Si Si O O O Si Si O O O Si O O Si O O O O O O O O Hf O O O Hf O O O O O O O O O O O Hf Hf O O O O Hf O Hf Hf Hf Hf Hf O O O O Hf O Hf O Hf Hf O O O O Hf O O Hf O Hf Hf Hf O O Hf Hf O Hf Hf O O O O Hf O O O O O O O O O O Mo O O O O O O O P O O O O O O P Mo Mo O O O O O O Mo P O P O", "tags": "100000100111101010100010000011111100110000011010001111111110111101101000122212212212222111111221112121211212122211211122211221112212212111221221111111111111111111111111111111", "positions_angstrom": [[4.603, 5.922, 12.123], [4.351, 6.326, 9.054], [2.448, 8.462, 8.206], [2.838, 4.144, 6.366], [7.627, 9.33, 5.508], [5.653, 1.527, 7.955], [4.962, 0.911, 9.289], [7.677, 0.293, 6.202], [6.146, 0.677, 6.636], [0.679, 4.775, 12.78], [7.124, 7.589, 12.065], [4.044, 6.446, 10.67], [4.884, 6.963, 13.337], [7.079, 5.138, 6.308], [8.189, 9.842, 11.901], [1.261, 4.443, 6.615], [2.198, 4.364, 10.62], [0.442, 7.311, 6.556], [5.574, 9.39, 10.67], [1.574, 8.473, 6.822], [0.241, 3.421, 5.814], [9.214, 2.897, 6.131], [8.608, 5.371, 12.538], [8.537, 1.519, 5.471], [8.112, 7.9, 6.138], [5.745, 7.101, 8.896], [7.882, 7.853, 7.759], [10.353, 6.924, 8.007], [10.472, 3.228, 10.278], [0.644, 8.959, 12.145], [0.104, 7.422, 9.539], [9.781, 9.614, 11.429], [7.457, 6.073, 11.668], [0.215, 5.976, 10.275], [7.291, 6.694, 8.748], [4.309, 4.074, 7.044], [5.754, 9.438, 13.225], [6.681, 9.131, 11.901], [3.362, 9.729, 8.554], [4.557, 2.524, 7.356], [8.149, 4.062, 5.746], [8.451, 0.153, 7.62], [8.473, 1.536, 8.488], [9.585, 8.526, 10.199], [4.243, 10.134, 9.942], [7.405, 5.312, 7.9], [1.488, 8.265, 9.5], [3.285, 7.091, 8.12], [7.002, 2.208, 8.558], [9.685, 7.836, 5.704], [4.537, 8.477, 13.744], [9.654, 4.273, 13.128], [7.965, 6.244, 10.131], [3.454, 4.981, 12.782], [9.302, 2.807, 12.467], [9.751, 2.052, 11.105], [2.108, 9.687, 12.299], [8.706, 1.41, 10.057], [10.471, 0.625, 11.417], [4.376, 4.826, 8.478], [2.119, 4.264, 12.233], [6.056, 5.239, 11.804], [1.896, 0.385, 13.389], [0.804, 4.525, 9.809], [0.984, 4.418, 8.235], [3.031, 10.243, 11.046], [3.089, 8.662, 13.059], [9.368, 2.627, 7.728], [1.212, 0.532, 17.326], [7.318, 6.586, 5.573], [1.026, 5.926, 5.978], [5.529, 4.662, 6.118], [1.309, 9.882, 21.36], [3.873, 6.351, 23.706], [6.36, 1.105, 25.465], [3.873, 9.85, 23.708], [6.349, 2.664, 21.433], [6.403, 6.351, 23.508], [1.156, 6.347, 23.529], [9.756, 10.068, 15.419], [6.359, 4.602, 25.463], [3.561, 1.097, 25.526], [2.561, 8.125, 21.478], [8.8, 8.099, 25.529], [1.115, 4.598, 25.485], [6.36, 8.107, 25.458], [9.13, 2.844, 23.714], [5.535, 9.902, 19.789], [6.782, 9.939, 21.421], [1.462, 7.132, 17.696], [9.073, 0.568, 17.916], [2.707, 5.15, 20.823], [10.286, 4.994, 21.738], [6.402, 9.858, 23.504], [2.412, 6.348, 25.109], [8.176, 5.63, 17.044], [1.386, 6.473, 21.375], [9.64, 4.229, 16.658], [10.247, 1.096, 24.009], [9.331, 1.171, 20.182], [7.653, 9.849, 25.093], [10.492, 0.889, 21.834], [1.157, 9.849, 23.528], [7.68, 7.808, 18.63], [5.602, 6.4, 19.738], [2.412, 2.846, 25.108], [9.429, 3.518, 19.89], [10.244, 4.596, 24.011], [5.288, 8.047, 21.785], [7.653, 6.349, 25.096], [2.412, 9.848, 25.109], [9.129, 9.847, 23.712], [10.486, 8.161, 21.83], [0.756, 1.788, 19.485], [6.404, 2.847, 23.506], [4.37, 0.97, 19.038], [2.201, 2.726, 12.719], [5.319, 1.006, 21.907], [7.652, 2.845, 25.095], [3.56, 8.098, 25.525], [4.991, 4.6, 23.989], [4.309, 4.7, 19.863], [6.715, 6.399, 21.478], [1.157, 2.842, 23.527], [3.875, 2.849, 23.71], [9.329, 8.176, 19.998], [4.042, 8.472, 20.126], [5.06, 4.647, 15.535], [4.99, 8.102, 23.987], [4.992, 1.1, 23.989], [8.275, 9.957, 20.062], [1.116, 8.1, 25.486], [8.799, 4.595, 25.527], [2.763, 6.221, 15.942], [10.246, 8.098, 24.011], [5.346, 4.639, 21.747], [3.008, 10.312, 20.202], [7.846, 1.274, 21.68], [1.116, 1.1, 25.486], [8.802, 1.095, 25.527], [2.668, 3.165, 15.308], [9.13, 6.348, 23.716], [3.559, 4.6, 25.524], [4.684, 2.723, 20.09], [0.586, 2.893, 17.244], [2.952, 1.725, 14.113], [2.845, 2.053, 18.178], [0.55, 6.909, 19.598], [3.191, 0.448, 15.588], [8.547, 5.953, 20.134], [7.827, 8.045, 21.507], [5.686, 1.974, 17.673], [4.075, 9.882, 17.613], [3.394, 9.583, 16.285], [4.525, 1.698, 13.581], [3.125, 7.316, 18.816], [9.544, 4.15, 14.723], [10.153, 8.293, 17.641], [4.362, 8.771, 15.355], [0.48, 5.564, 17.096], [6.835, 2.861, 18.152], [6.882, 6.351, 18.036], [3.501, 4.653, 16.162], [3.578, 4.562, 17.949], [0.167, 9.753, 19.761], [5.72, 6.908, 16.967], [6.319, 4.311, 18.534], [2.094, 8.788, 16.464], [7.288, 2.229, 19.509], [10.162, 10.027, 17.052], [1.337, 1.895, 18.108], [8.005, 2.994, 17.203], [9.092, 4.639, 20.815], [7.837, 4.358, 21.694]]}, "structure_after_r2SCAN": {"cell_angstrom": [10.5, 10.5, 31.0], "elements": "Si Si Si O O Si O Si O O O O O Si O Si O Si O O O Si O O Si O O O O O Si Si Si O Si Si O Si O O O O Si O Si O O O O O Si Si O O O Si Si O O O Si O O Si O O O O O O O O Hf O O O Hf O O O O O O O O O O O Hf Hf O O O O Hf O Hf Hf Hf Hf Hf O O O O Hf O Hf O Hf Hf O O O O Hf O O Hf O Hf Hf Hf O O Hf Hf O Hf Hf O O O O Hf O O O O O O O O O O Mo O O O O O O O P O O O O O O P Mo Mo O O O O O O Mo P O P O", "tags": "100000100111101010100010000011111100110000011010001111111110111101101000122212212212222111111221112121211212122211211122211221112212212111221221111111111111111111111111111111", "positions_angstrom": [[4.657, 5.86, 12.088], [4.351, 6.326, 9.054], [2.448, 8.462, 8.206], [2.838, 4.144, 6.366], [7.627, 9.33, 5.508], [5.653, 1.527, 7.955], [4.978, 0.894, 9.286], [7.677, 0.293, 6.202], [6.146, 0.677, 6.636], [0.758, 4.692, 12.733], [7.187, 7.549, 12.06], [4.058, 6.429, 10.669], [4.941, 6.891, 13.302], [7.079, 5.138, 6.308], [8.241, 9.805, 11.893], [1.261, 4.443, 6.615], [2.253, 4.324, 10.577], [0.442, 7.311, 6.556], [5.634, 9.357, 10.629], [1.574, 8.473, 6.822], [0.241, 3.421, 5.814], [9.214, 2.897, 6.131], [8.676, 5.314, 12.49], [8.537, 1.519, 5.471], [8.112, 7.9, 6.138], [5.745, 7.101, 8.896], [7.882, 7.853, 7.759], [10.353, 6.924, 8.007], [10.53, 3.181, 10.262], [0.679, 8.909, 12.144], [0.126, 7.388, 9.541], [9.828, 9.57, 11.42], [7.516, 6.036, 11.643], [0.253, 5.947, 10.278], [7.291, 6.694, 8.748], [4.309, 4.074, 7.044], [5.796, 9.382, 13.178], [6.736, 9.088, 11.871], [3.362, 9.729, 8.554], [4.557, 2.524, 7.356], [8.149, 4.062, 5.746], [8.451, 0.153, 7.62], [8.473, 1.536, 8.488], [9.61, 8.49, 10.197], [4.28, 10.103, 9.935], [7.405, 5.312, 7.9], [1.501, 8.244, 9.501], [3.285, 7.091, 8.12], [7.002, 2.208, 8.558], [9.685, 7.836, 5.704], [4.606, 8.403, 13.709], [9.727, 4.219, 13.088], [8.008, 6.248, 10.107], [3.536, 4.886, 12.74], [9.364, 2.747, 12.448], [9.8, 2.007, 11.08], [2.153, 9.621, 12.306], [8.716, 1.407, 10.052], [10.521, 0.571, 11.346], [4.376, 4.826, 8.478], [2.197, 4.172, 12.186], [6.113, 5.202, 11.743], [1.922, 0.328, 13.371], [0.839, 4.495, 9.809], [0.984, 4.418, 8.235], [3.089, 10.18, 11.059], [3.135, 8.601, 13.076], [9.368, 2.627, 7.728], [1.338, 0.469, 17.15], [7.318, 6.586, 5.573], [1.026, 5.926, 5.978], [5.529, 4.662, 6.118], [1.489, 9.742, 21.265], [4.066, 6.211, 23.615], [6.553, 0.965, 25.374], [4.066, 9.711, 23.617], [6.536, 2.532, 21.352], [6.595, 6.212, 23.417], [1.348, 6.207, 23.438], [9.82, 9.933, 15.342], [6.552, 4.463, 25.372], [3.754, 0.958, 25.435], [2.741, 7.984, 21.379], [8.993, 7.959, 25.438], [1.308, 4.458, 25.394], [6.553, 7.968, 25.367], [9.322, 2.704, 23.623], [5.721, 9.77, 19.7], [6.969, 9.807, 21.334], [1.622, 7.032, 17.613], [9.238, 0.433, 17.846], [2.884, 5.028, 20.726], [10.467, 4.861, 21.634], [6.595, 9.718, 23.413], [2.605, 6.209, 25.018], [8.362, 5.517, 17.01], [1.563, 6.343, 21.283], [9.801, 4.131, 16.6], [10.44, 0.956, 23.918], [9.511, 1.045, 20.089], [7.846, 9.71, 25.002], [10.676, 0.748, 21.731], [1.349, 9.71, 23.437], [7.842, 7.699, 18.566], [5.771, 6.289, 19.653], [2.604, 2.707, 25.017], [9.585, 3.393, 19.79], [10.437, 4.456, 23.92], [5.473, 7.911, 21.698], [7.846, 6.209, 25.004], [2.604, 9.709, 25.018], [9.322, 9.707, 23.621], [10.667, 8.021, 21.738], [0.907, 1.651, 19.357], [6.597, 2.708, 23.415], [4.55, 0.855, 18.99], [2.284, 2.633, 12.638], [5.499, 0.874, 21.803], [7.845, 2.706, 25.004], [3.753, 7.959, 25.434], [5.184, 4.461, 23.898], [4.489, 4.574, 19.784], [6.9, 6.269, 21.398], [1.35, 2.703, 23.436], [4.068, 2.71, 23.619], [9.512, 8.043, 19.91], [4.228, 8.342, 20.046], [5.246, 4.561, 15.449], [5.183, 7.962, 23.896], [5.185, 0.961, 23.898], [8.478, 9.827, 19.998], [1.309, 7.96, 25.395], [8.992, 4.456, 25.436], [2.953, 6.121, 15.863], [10.438, 7.959, 23.92], [5.537, 4.52, 21.647], [3.196, 10.19, 20.137], [8.026, 1.147, 21.593], [1.309, 0.96, 25.395], [8.995, 0.955, 25.436], [2.852, 3.068, 15.214], [9.323, 6.208, 23.626], [3.752, 4.46, 25.433], [4.854, 2.61, 20.012], [0.795, 2.837, 17.157], [3.075, 1.633, 14.025], [3.017, 1.913, 18.089], [0.725, 6.776, 19.504], [3.369, 0.345, 15.474], [8.719, 5.821, 20.048], [8.007, 7.912, 21.422], [5.85, 1.874, 17.578], [4.22, 9.813, 17.538], [3.543, 9.504, 16.219], [4.621, 1.576, 13.41], [3.298, 7.225, 18.711], [9.637, 4.096, 14.678], [10.309, 8.169, 17.528], [4.509, 8.659, 15.323], [0.65, 5.469, 16.998], [7.002, 2.743, 18.07], [7.048, 6.236, 17.976], [3.688, 4.557, 16.082], [3.771, 4.443, 17.863], [0.383, 9.592, 19.652], [5.916, 6.779, 16.875], [6.505, 4.198, 18.469], [2.241, 8.714, 16.393], [7.442, 2.088, 19.423], [10.311, 9.906, 16.95], [1.507, 1.787, 17.991], [8.184, 2.873, 17.136], [9.263, 4.51, 20.726], [8.028, 4.225, 21.624]]}, "run_times": ["melt and quench of 2 cells with the learned potential PET-MAD, 64 runs (174 atoms): 2,265 to 5,448 s each on 4 vCPUs (AMD EPYC, Intel Xeon).", "r²SCAN relaxation, 127 runs (174 atoms): 117 to 1,138 s each on 16 vCPUs (AMD EPYC, Intel Xeon).", "HSE06 single point, 4 runs (174 atoms): 547 to 857 s each on 16 vCPUs (AMD EPYC)."]}